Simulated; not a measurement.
{"material": "amorphous SiO₂/largely crystalline HfO₂ with an oxide layer of 75% Sc and 25% Ba", "family": "dipole layers between amorphous silica and largely crystalline hafnia", "design": {"dopant": "Ba", "codopant": "Sc", "share": 75}, "added_cations_1e14_per_cm2": {"Ba": 1.81, "Sc": 5.44}, "method": "Learned potentials made this structure. NEP89 quenched the two films, and PET-MAD relaxed them, and then, with every mass set to 25 u, melted the middle of the stack at 5000 K, held it at 3200 K for 4.5 ps, cooled it to 1400 K in 9 ps and then to 100 K, and relaxed it. r²SCAN at 500 eV (PAW, Γ point, dipole correction) then relaxed it for up to 12 steps, towards 0.12 eV/Å. Atoms tagged 0 stayed where the potentials put them, and those tagged 2 moved as one body. The undoped stacks' and crystalline oxides' values were calculated beforehand in the DFT code, with the same PAW files. A threshold shift is the vacuum step of a blank, which is the same stack with a layer of HfO₂, less this stack's.", "check_against_measurements": "This method missed its check: for six elements, differences between mean shifts were 0.32 V off, where 0.25 was allowed and predicting no change gives 0.44. That supports a large change's direction, and not its size. The other quantities are unchecked. No measured shift was compared for Ba. Measured with Sc alone, in other stacks: −0.05 V for a whole film of its oxide, with fixed charge taken out (Adachi et al., ECS Transactions 11(4), 157, 2007).", "limits": "There is no silicon channel, gate metal or fixed charge, and the layer was put at the interface by hand. The potentials have no explicit long-range electrostatics. PET-MAD's energies favour large dipoles more than r²SCAN's do, so it probably exaggerates differences between layers. The slab's free faces can set its gap. The melt's height is fixed by an assumed volume for each oxide, which the added thickness mostly repeats.", "note": "This is one small glass. Its step scatters from glass to glass by 0.6 to 1.2 V, depending on the layer, so only the mean of many is a prediction. A state's shares are as the DFT code divides it among the atoms, and another division would give other shares.", "zero_of_the_shifts": "The blank only adds HfO₂ to HfO₂, which should shift nothing, yet its vacuum step lies 0.26 ± 0.05 V from that of the stack with no layer, for an unknown cause. So the zero of these shifts is unsure by about that much, and those from the blank were mostly more negative than the measured ones.", "threshold_shift_of_all_cells_V": {"mean": -0.555, "standard_error": 0.081, "cells": 128, "mean_from_the_stack_with_no_layer": -0.291}, "r2SCAN": {"vacuum_step_hafnia_less_silica_eV": -1.778, "slab_gap_eV": 4.026, "highest_filled_state_shares": {"O": 0.95, "Si": 0.0, "Hf": 0.05, "Sc": 0.01, "Ba": 0.0}, "lowest_empty_state_shares": {"O": 0.39, "Si": 0.0, "Hf": 0.61, "Sc": 0.0, "Ba": 0.0}, "threshold_shift_V": 0.489, "largest_force_left_eV_per_angstrom": 0.1, "dopants": {"Ba": {"effective_coordination_number": 4.99, "oxygen_bond_angstrom": 2.729, "share_of_its_oxygens_on_Si": 0.75, "share_of_its_oxygens_on_Hf": 0.25}, "Sc": {"effective_coordination_number": 4.76, "oxygen_bond_angstrom": 2.052, "share_of_its_oxygens_on_Si": 0.28, "share_of_its_oxygens_on_Hf": 0.76}}, "Si_O_Si_bridges": 43, "oxygens_on_one_Si": 10, "O_O_bonds": 0}, "structure_from_the_learned_potentials": {"cell_angstrom": [10.5, 10.5, 29.0], "elements": "O O O Si O Si Si Si Si O O O Si O O Si O O Si O Si O O Si O Si O Si O Si O O O O O Si O O Si O Si O O O O O O Si O O O O O O O Si O Si Si Si Si O Si O O O O O Si O O O O Hf O Hf Hf O O O O O O O O O Hf Hf O O O Hf O Hf O O O O Hf O Hf O O O Hf O Hf Hf O O O O Hf Hf Hf O Hf Hf O Hf O O O Hf Hf Hf O O O Hf O Hf O O O O O O O O Hf O O O O O Sc Sc Sc Ba O O O Sc O O Sc O Ba O Sc O O", "tags": "1010011110010111110000110000100011111101010100100001000111101011010101002212212212222111212111222221221121112122122111121111221212211121211112221111111111111111111", "positions_angstrom": [[2.552, 5.092, 10.43], [8.64, 5.703, 7.606], [2.0, 9.738, 9.201], [5.654, 4.928, 6.796], [6.681, 10.021, 8.905], [5.982, 0.962, 9.177], [0.242, 5.28, 13.56], [2.495, 6.262, 11.535], [1.466, 4.717, 9.284], [6.353, 4.644, 8.242], [8.553, 8.902, 7.488], [0.966, 4.18, 14.473], [1.719, 0.686, 8.587], [0.289, 9.882, 11.881], [5.312, 3.746, 11.702], [9.662, 0.099, 11.033], [4.714, 0.541, 10.1], [9.843, 1.714, 11.15], [2.967, 1.622, 6.018], [2.766, 3.223, 5.707], [8.082, 9.222, 8.985], [2.188, 3.916, 8.076], [7.936, 8.178, 10.254], [0.754, 2.48, 10.906], [8.873, 7.211, 5.459], [7.969, 4.474, 8.453], [9.904, 9.843, 5.447], [2.728, 4.519, 6.66], [9.811, 4.619, 12.377], [0.227, 0.651, 5.988], [0.451, 7.987, 6.828], [4.494, 1.259, 5.524], [7.786, 3.103, 12.212], [9.322, 10.17, 9.51], [8.251, 4.628, 10.064], [2.706, 8.34, 9.445], [1.613, 1.617, 9.856], [5.997, 9.07, 11.724], [8.563, 2.838, 6.065], [5.427, 10.242, 14.611], [8.208, 5.837, 6.035], [6.753, 2.029, 10.107], [2.876, 1.287, 7.612], [6.065, 1.281, 12.579], [8.455, 3.114, 7.678], [5.592, 3.574, 5.931], [1.356, 6.167, 12.714], [9.53, 8.482, 6.274], [0.432, 0.506, 7.603], [6.58, 5.996, 5.988], [1.726, 0.815, 5.326], [1.973, 7.591, 10.702], [4.114, 5.325, 6.922], [0.811, 6.047, 8.614], [7.326, 1.817, 5.649], [7.582, 8.843, 11.746], [3.876, 10.213, 12.398], [4.832, 0.649, 13.443], [4.699, 9.712, 11.042], [1.43, 6.865, 7.362], [6.355, 2.561, 11.606], [1.761, 5.754, 6.211], [8.328, 4.584, 11.718], [0.382, 3.808, 10.028], [8.563, 4.352, 5.379], [3.871, 6.494, 12.28], [5.712, 1.647, 7.763], [4.18, 8.555, 10.051], [5.797, 2.002, 6.192], [8.228, 10.355, 11.804], [2.737, 7.598, 7.993], [9.898, 2.016, 5.684], [8.159, 3.062, 21.861], [9.633, 10.061, 23.246], [0.895, 1.12, 14.996], [9.635, 3.061, 23.246], [1.796, 8.311, 22.142], [1.78, 9.983, 17.79], [0.429, 4.809, 23.613], [2.909, 6.561, 21.858], [1.799, 6.636, 18.111], [5.63, 6.563, 21.664], [8.488, 1.312, 23.674], [3.236, 4.811, 23.672], [8.157, 6.564, 21.862], [1.487, 1.339, 20.005], [5.284, 2.933, 19.597], [3.073, 8.423, 17.938], [0.428, 8.312, 23.616], [4.141, 4.549, 17.054], [5.628, 10.061, 21.665], [5.51, 10.079, 19.468], [4.06, 4.728, 19.65], [0.326, 6.79, 19.492], [0.382, 3.06, 21.658], [5.677, 1.311, 23.621], [2.911, 3.061, 21.857], [8.488, 8.313, 23.674], [4.382, 3.06, 23.248], [4.318, 1.263, 19.405], [7.046, 1.312, 22.15], [3.235, 1.312, 23.671], [7.373, 5.312, 16.059], [7.671, 8.227, 16.175], [7.047, 4.812, 22.148], [9.055, 6.165, 18.552], [5.256, 6.426, 19.709], [1.42, 1.287, 16.908], [0.38, 10.06, 21.659], [6.739, 4.811, 19.954], [0.38, 6.562, 21.659], [8.489, 4.814, 23.673], [0.299, 10.199, 19.487], [7.044, 8.313, 22.151], [1.798, 4.81, 22.142], [1.268, 3.101, 17.929], [7.66, 4.805, 17.996], [5.212, 6.028, 16.053], [8.968, 3.326, 18.438], [4.38, 10.061, 23.249], [6.742, 8.153, 20.02], [7.481, 1.085, 16.257], [1.096, 4.807, 19.931], [7.911, 6.899, 14.594], [1.797, 1.312, 22.142], [9.633, 6.562, 23.245], [4.74, 9.701, 17.598], [5.677, 4.811, 23.618], [6.347, 3.027, 17.849], [4.38, 6.56, 23.248], [5.632, 3.06, 21.664], [8.086, 1.422, 18.226], [1.516, 8.418, 20.02], [3.034, 2.214, 16.251], [3.235, 8.311, 23.67], [9.395, 1.181, 19.962], [0.428, 1.312, 23.613], [7.22, 9.999, 18.297], [9.661, 8.551, 19.104], [6.771, 1.397, 19.97], [0.134, 2.841, 19.595], [2.908, 10.062, 21.858], [8.157, 10.062, 21.862], [5.676, 8.311, 23.623], [5.9, 6.845, 14.362], [4.943, 4.462, 14.681], [2.079, 2.563, 14.136], [5.376, 5.361, 12.896], [4.783, 2.94, 15.938], [1.683, 8.845, 13.42], [9.858, 6.323, 14.425], [6.211, 6.479, 17.951], [1.555, 2.61, 12.266], [7.915, 8.005, 18.316], [4.021, 1.901, 14.017], [10.055, 0.834, 17.683], [2.506, 4.7, 18.232], [7.418, 5.647, 12.536], [8.85, 1.355, 14.015], [4.198, 8.156, 19.569], [6.382, 9.876, 16.279], [8.133, 8.198, 13.09], [3.805, 7.402, 16.413]]}, "structure_after_r2SCAN": {"cell_angstrom": [10.5, 10.5, 29.0], "elements": "O O O Si O Si Si Si Si O O O Si O O Si O O Si O Si O O Si O Si O Si O Si O O O O O Si O O Si O Si O O O O O O Si O O O O O O O Si O Si Si Si Si O Si O O O O O Si O O O O Hf O Hf Hf O O O O O O O O O Hf Hf O O O Hf O Hf O O O O Hf O Hf O O O Hf O Hf Hf O O O O Hf Hf Hf O Hf Hf O Hf O O O Hf Hf Hf O O O Hf O Hf O O O O O O O O Hf O O O O O Sc Sc Sc Ba O O O Sc O O Sc O Ba O Sc O O", "tags": "1010011110010111110000110000100011111101010100100001000111101011010101002212212212222111212111222221221121112122122111121111221212211121211112221111111111111111111", "positions_angstrom": [[2.316, 5.06, 10.523], [8.64, 5.703, 7.606], [1.993, 9.751, 9.211], [5.654, 4.928, 6.796], [6.681, 10.021, 8.905], [5.95, 0.936, 9.15], [-0.019, 5.351, 13.56], [2.167, 6.312, 11.527], [1.383, 4.681, 9.252], [6.353, 4.644, 8.242], [8.553, 8.902, 7.488], [0.819, 4.344, 14.492], [1.719, 0.686, 8.587], [0.143, 9.933, 12.066], [5.154, 3.739, 11.524], [9.596, 0.06, 11.072], [4.611, 0.5, 9.936], [9.706, 1.684, 11.051], [2.967, 1.622, 6.018], [2.766, 3.223, 5.707], [8.082, 9.222, 8.985], [2.188, 3.916, 8.076], [7.808, 8.16, 10.227], [0.585, 2.485, 10.797], [8.873, 7.211, 5.459], [7.969, 4.474, 8.453], [9.904, 9.843, 5.447], [2.728, 4.519, 6.66], [9.626, 4.606, 12.375], [0.227, 0.651, 5.988], [0.451, 7.987, 6.828], [4.494, 1.259, 5.524], [7.598, 3.1, 12.226], [9.378, 10.043, 9.553], [8.167, 4.614, 10.072], [2.619, 8.32, 9.434], [1.56, 1.617, 9.855], [5.835, 9.147, 11.694], [8.563, 2.838, 6.065], [4.744, 10.139, 14.407], [8.208, 5.837, 6.035], [6.683, 1.972, 10.13], [2.876, 1.287, 7.612], [5.819, 1.312, 12.575], [8.455, 3.114, 7.678], [5.592, 3.574, 5.931], [1.004, 6.315, 12.684], [9.53, 8.482, 6.274], [0.432, 0.506, 7.603], [6.58, 5.996, 5.988], [1.726, 0.815, 5.326], [1.76, 7.615, 10.62], [4.114, 5.325, 6.922], [0.811, 6.047, 8.614], [7.326, 1.817, 5.649], [7.415, 8.862, 11.679], [3.607, 10.326, 12.133], [4.465, 0.712, 13.266], [4.556, 9.721, 10.927], [1.43, 6.865, 7.362], [6.196, 2.554, 11.567], [1.761, 5.754, 6.211], [8.157, 4.568, 11.713], [0.216, 3.762, 9.848], [8.563, 4.352, 5.379], [3.523, 6.592, 12.295], [5.712, 1.647, 7.763], [4.089, 8.463, 10.054], [5.797, 2.002, 6.192], [8.085, 10.358, 11.711], [2.737, 7.598, 7.993], [9.898, 2.016, 5.684], [7.41, 2.973, 21.487], [8.884, 9.972, 22.872], [0.555, 1.194, 14.805], [8.885, 2.972, 22.872], [1.046, 8.222, 21.768], [1.134, 9.847, 17.423], [-0.321, 4.72, 23.239], [2.159, 6.472, 21.484], [1.142, 6.56, 17.722], [4.88, 6.474, 21.29], [7.738, 1.223, 23.3], [2.487, 4.722, 23.298], [7.408, 6.475, 21.488], [0.81, 1.261, 19.604], [4.564, 2.828, 19.234], [2.399, 8.31, 17.549], [-0.321, 8.223, 23.242], [3.534, 4.643, 16.667], [4.879, 9.972, 21.291], [4.824, 9.982, 19.109], [3.353, 4.613, 19.249], [-0.336, 6.692, 19.122], [-0.367, 2.971, 21.284], [4.927, 1.222, 23.247], [2.161, 2.972, 21.483], [7.739, 8.224, 23.3], [3.633, 2.971, 22.874], [3.612, 1.156, 19.057], [6.296, 1.223, 21.776], [2.486, 1.223, 23.297], [6.831, 5.227, 15.768], [7.137, 8.171, 15.958], [6.298, 4.723, 21.774], [8.369, 6.069, 18.286], [4.542, 6.31, 19.334], [0.981, 1.262, 16.708], [-0.37, 9.971, 21.285], [6.018, 4.726, 19.602], [-0.369, 6.473, 21.285], [7.74, 4.725, 23.299], [-0.375, 10.103, 19.103], [6.294, 8.224, 21.777], [1.048, 4.72, 21.768], [0.588, 3.085, 17.551], [6.992, 4.731, 17.683], [4.603, 6.102, 15.674], [8.276, 3.244, 18.116], [3.63, 9.972, 22.875], [6.012, 8.072, 19.671], [6.87, 1.001, 15.949], [0.416, 4.724, 19.561], [7.525, 6.815, 14.414], [1.047, 1.222, 21.768], [8.884, 6.473, 22.871], [4.1, 9.571, 17.26], [4.928, 4.721, 23.244], [5.656, 2.969, 17.488], [3.631, 6.471, 22.874], [4.882, 2.971, 21.29], [7.448, 1.332, 17.904], [0.821, 8.324, 19.664], [2.663, 2.168, 16.177], [2.486, 8.222, 23.296], [8.71, 1.066, 19.599], [-0.322, 1.223, 23.239], [6.558, 9.929, 17.994], [9.015, 8.464, 18.708], [6.065, 1.334, 19.607], [-0.54, 2.765, 19.208], [2.158, 9.972, 21.484], [7.407, 9.973, 21.487], [4.926, 8.222, 23.249], [5.509, 6.894, 14.092], [4.478, 4.51, 14.362], [1.751, 2.654, 14.021], [5.074, 5.394, 12.644], [4.362, 2.999, 15.699], [1.795, 8.858, 13.497], [9.477, 6.263, 14.431], [5.543, 6.434, 17.591], [1.319, 2.772, 12.167], [7.254, 7.916, 18.018], [3.679, 1.971, 13.854], [9.489, 0.834, 17.347], [1.853, 4.638, 17.761], [7.196, 5.634, 12.482], [8.573, 1.238, 13.959], [3.477, 8.011, 19.19], [5.809, 9.775, 15.992], [7.892, 8.219, 13.048], [3.096, 7.428, 15.906]]}, "run_times": ["melt and quench of 2 cells with the learned potential PET-MAD, 64 runs (163 atoms): 2,089 to 5,390 s each on 4 vCPUs (AMD EPYC, Intel Xeon).", "r²SCAN relaxation, 128 runs (163 atoms): 116 to 1,160 s each on 16 vCPUs (AMD EPYC, Intel Xeon).", "HSE06 single point, 4 runs (163 atoms): 442 to 1,558 s each on 16 vCPUs (AMD EPYC, Intel Xeon)."]}